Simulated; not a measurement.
{"formula": "LaYPtCu", "space_group": "Amm2", "property": "orbital make-up of the electronic states", "method": {"name": "r²SCAN, with Löwdin's projections of the states", "program": "our DFT code", "known_error": "In our tests on 61 crystals, our DFT code and VASP agreed within 0.05 eV on a centre and 1 point on a share nine times in ten, but another choice of orbitals often changes a share by 10 to 60% of itself, and typically moves a centre by 0.1 eV, or by 0.3 for an early metal's d and 0.7 for a metal's p."}, "notes": ["Our DFT code projects the states on free atoms' orbitals, made orthogonal by Löwdin's method, and our own script averages over energy, so counts and shares are approximate.", "A shell's centre is the mean energy of the middle 80% of its filled states, over all its element's atoms, and its marks are the means around their 10% and 90% points. Its count includes its share of the bonds, so a formally empty shell has one too.", "Energies are from the Fermi level, and states are counted down to −12 eV, or −17 for La 5d and Y 4d. A shell may have gaps between its marks, so its centre is a mean and needn't be a level. Weight in a distant band can pull a mark far out, and the centre too.", "Densities of states are of both spins, and are converged to about 5%, except beside narrow peaks and in dips. Those at the Fermi level are averaged over about 0.1 eV, so beside a steep edge they take in its tail.", "The rest of the states lies in shells that aren't named, such as most elements' outer s, or in no orbital, as between the atoms. Most metals' empty p shells aren't projected on, so their neighbours' counts and shares take in part of that weight.", "The d shells of La and Y are wide enough to take in part of the neighbours' states, so their weight in the filled states and at the Fermi level can be too high.", "The f shell of La is empty in the free atom, so its count is mixed in from other states, and its weight in the filled states and at the Fermi level depends much on the projection.", "These states are calculated without spin–orbit coupling, which would split Pt 5d."], "values": {"filled_shells": {"La 5d": {"electrons_per_atom": 2.3, "centre_eV": -2.32, "lower_mark_eV": -4.6, "upper_mark_eV": -0.2}, "La 4f": {"electrons_per_atom": 0.2, "centre_eV": -2.1, "lower_mark_eV": -4.1, "upper_mark_eV": -0.2}, "Y 4d": {"electrons_per_atom": 1.9, "centre_eV": -2.19, "lower_mark_eV": -4.6, "upper_mark_eV": -0.2}, "Pt 5d": {"electrons_per_atom": 9.0, "centre_eV": -3.51, "lower_mark_eV": -4.3, "upper_mark_eV": -2.5}, "Cu 3d": {"electrons_per_atom": 9.7, "centre_eV": -3.26, "lower_mark_eV": -4.0, "upper_mark_eV": -2.6}}, "states_at_the_fermi_level_per_eV_per_atom": 0.75, "mean_states_per_eV_per_atom_in_ranges_from_the_fermi_level": {"−1.5 to 0 eV": 0.49, "−0.3 to 0 eV": 0.71, "0 to 0.3 eV": 0.76, "0 to 1.5 eV": 0.97}, "shares_at_the_fermi_level_percent": {"La 5d": 34, "Y 4d": 30, "Pt 5d": 4, "La 4f": 4, "Cu 3d": 2, "the rest": 25}, "states_at_the_fermi_level_per_eV_per_atom_of_its_element": {"La 5d": 1.03, "La 4f": 0.11, "Y 4d": 0.91, "Pt 5d": 0.12, "Cu 3d": 0.068}}, "structure": {"cell": {"a": 4.511, "b": 3.902, "c": 10.696}, "sites": [["La", "2a", 0, 0, 0], ["Y", "2b", 0.5, 0, 0.2752], ["Pt", "2a", 0, 0, 0.7191], ["Cu", "2b", 0.5, 0, 0.5672]], "relaxed_in": "r²SCAN", "starting_structure": "a calculated one from the Alexandria database"}, "ground_state": {"method": "r²SCAN", "program": "our DFT code", "energy_above_hull_meV_per_atom": 39, "magnetic_order": "none"}, "notes_on_the_results": {"notes": ["Within 1.5 eV of the Fermi level the density of states, per eV and atom and averaged over about 0.1 eV, is highest (1.31) at +1.40 eV. Within 1.5 eV of the Fermi level it is lowest (0.11) at the lower end of that range."]}, "run_times": {"this_property": ["Our DFT code, r²SCAN single point with density of states (4 atoms, 800 k-points, 4,860-point k-mesh for the density of states): 28 s on 16 vCPUs (AMD EPYC)."]}}